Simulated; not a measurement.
{"formula": "LiPbUCl6", "space_group": "P-31c", "property": "effective masses", "method": {"name": "r²SCAN+U without spin–orbit coupling or phonons, as the bare bands' conductivity masses, averaged over each edge's carriers at 300 K", "program": "The DFT code and BoltzTraP2 26.3.1"}, "notes": ["A carrier's mass is the harmonic mean over directions.", "The distance to the next band is the least at one k-point, among the states within 0.1 eV of the edge.", "A density-of-states mass is that of one band with both spins which would hold as many carriers.", "The moments are held in their order, which a real crystal may have lost at 300 K. Another order, even of nearly the same energy, can halve or double a heavy mass.", "Values are capped at 50 mₑ. A heavier mass is only rough, and the interpolation's noise can make it far too light.", "These masses can depend strongly on the U, and with the same U two codes differed by a quarter in one of our tests. Real carriers in such a crystal may hop as small polarons, which are left out.", "In reality an actinide's 5f bands are much changed by spin–orbit coupling and by correlation, which are left out, so the figures for any edge that is made of them are only a rough guide.", "The remaining notes are on the crystal's structure and ground state.", "The ground state's moments on uranium are the spins alone, without the orbital moments that spin–orbit coupling brings. The real moments on uranium, and their order, may be quite different, or they may vanish.", "In our tests on UO₂, CeO₂ and CeF₃, the gap in r²SCAN+U was about 1 to 3 eV too narrow (against the measured gaps in Chen and Kaltsoyannis, J. Phys. Chem. C 126, 11426, 2022; Lukens et al., Chemical Science, 2023; and Itoh et al., Journal of Luminescence, 2009).", "With spin–orbit coupling a gap in r²SCAN+U is usually too narrow, so it needn't be nearer the real one than the gap without.", "r²SCAN+U can choose the wrong magnetic order, or give one to a crystal that really has none."], "caution": "Some of these results are doubtful; see the notes after them.", "structure": {"cell": {"a": 6.848, "c": 12.58}, "sites": [["Li", "2c", "1/3", "2/3", 0.25], ["Pb", "2b", 0, 0, 0], ["U", "2d", "2/3", "1/3", 0.25], ["Cl", "12i", 0.0194, 0.3605, 0.1306]], "relaxed_in": "r²SCAN+U (U = 1 eV on uranium)", "starting_structure": "a calculated one from the Alexandria database"}, "values": {"electron_mass_mₑ": 1.6, "electron_masses_by_direction_mₑ": {"in the ab plane": 1.7, "along c": 1.5}, "electron_density_of_states_mass_mₑ": 1.8, "effective_density_of_conduction_states_at_300_K_per_cm3": 6.3e+19, "conduction_bottom_at": "M", "distance_to_the_next_conduction_band_of_its_spin_eV": 0.0, "distance_to_the_conduction_bottom_of_the_other_spin_eV": 0.2, "hole_mass_mₑ": "over 50", "hole_masses_by_direction_mₑ": {"in the ab plane": "over 50", "along c": 41}, "hole_density_of_states_mass_mₑ": 24, "effective_density_of_valence_states_at_300_K_per_cm3": 2.9e+21, "valence_top_at": "Γ", "distance_to_the_next_valence_band_of_its_spin_eV": 0.0, "distance_to_the_valence_top_of_the_other_spin_eV": 2.48}, "ground_state": {"method": "r²SCAN+U", "program": "dft", "energy_above_hull_meV_per_atom": 53, "magnetic_order": "ferromagnetic", "kind_of_order_is_decided_in_this_method": false}, "notes_on_the_results": {"notes": ["Spin–orbit coupling, which is left out, takes much of r²SCAN+U's gap, so the real masses may be far from these, and even several times lighter.", "The valence band comes within 0.02 eV of its top at M too.", "Holes, whose edge lies at Γ: 160 mₑ in the ab plane and 41.4 along c, with a harmonic mean of 81. Their band comes within 0.02 eV of that edge at M, where the gap counts as direct. Their density-of-states mass, that of one band with both spins which would hold as many carriers as all their valleys do, is 23.6 mₑ. At the edge's own wavevector, the next band of its spin lies 0.03 eV lower. Among the states within 0.1 eV of the edge, that vertical distance falls to zero. The other spin's edge lies about 2.48 eV lower.", "The remaining notes are on the crystal's structure and ground state.", "The magnetic order is undecided, since the lowest states are too close to rank with confidence.", "The gap depends on the order: in r²SCAN+U and on the same k-points, another state, with opposed spins and no net moment, has a gap that is 0.12 eV wider."], "on_the_method": {"known_error": "We have no test on magnets or on bands as narrow as its holes', whose masses depend strongly on the functional and the U, and whose real carriers often hop as small polarons."}}, "run_times": {"this_property": ["r²SCAN+U single point with band energies, 6 runs (18 atoms, 75 k-points, spin-polarised): from 21 s (bands at 1 k-point) to 4.8 min (bands at 320 k-points) on 16 vCPUs, summing to 12 min.", "BoltzTraP2, band interpolation and Boltzmann transport (18 atoms, 16 bands, 201 irreducible k-points): 6 s on 4 vCPUs (Intel Xeon).", "Together these used 3.1 vCPU-hours."]}}